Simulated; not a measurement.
{"formula": "C14H14N2O4Zn", "space_group": "P-1", "property": "relaxed structure and formation energy", "method": {"name": "r²SCAN+rVV10", "program": "dft", "known_error": "On molecular and organic crystals with hydrogen in our tests, none with a Hubbard U, it put 14 formation energies 0.1 eV per atom below their measured enthalpies, and made volumes 5% too small, on average. Its competing phases and elements may have used one too. Put on one zero, their energies agreed within 0.13 meV per atom in nine of ten, but about one magnetic run in fifty ended in another state."}, "notes": ["The hull is built from a list of measured and predicted phases of these elements, in the same method. Most of those were relaxed by a learned potential and then loosely by DFT, which in a few left the potential's cell as it was.", "The formation energy leaves out zero-point energy, which matters with so much hydrogen.", "An organic compound can lie far above the hull and still keep, since its bonds change only over high barriers.", "The groups are judged by their atoms' distances, and leave out bonds to metals.", "A label such as N1 counts that element's sites, in the structure's order.", "The formation energy is relative to N₂ molecules, H₂ molecules, hcp Zn, graphite and O₂ molecules.", "Our list of phases has no other structure of this formula, so none was compared.", "The gap in r²SCAN+rVV10 is typically 20 to 30% too narrow, by our tests."], "values": {"formation_energy_eV_per_atom": -0.314, "energy_above_hull_meV_per_atom": 161, "cohesive_energy_eV_per_atom": 4.98, "band_gap_eV": 2.49, "gap_is_direct": false, "least_direct_gap_eV": 2.53, "density_g_per_cm3": 1.72, "volume_Å3_per_atom": 9.38, "magnetic_order": "none", "covalent_groups_of_non_metals_per_formula_unit": {"C10H8N2": 1, "C2H3O2": 2}, "dimensions_of_bonding": 1, "is_polar": false, "nearest_neighbours_Å": {"H–C": 1.08, "C–O": 1.26, "N–C": 1.34, "C–C": 1.38, "Zn–O": 2.02}, "neighbours": {"N1 and N2": "2 C at 1.34 Å (118° apart) and 1 Zn at 2.14 to 2.15 Å", "H1, H2, H3, H4, H5, H6, H7, H8, H9, H10, H11, H12, H13 and H14": "1 C at 1.08 to 1.09 Å", "Zn": "4 O at 2.02 to 2.30 Å and 2 N at 2.14 and 2.15 Å", "C1, C3, C9 and C10": "1 H at 1.08 to 1.09 Å and 2 C at 1.38 to 1.40 Å (C–C–C 119 to 120°)", "C2, C4, C8 and C11": "1 H at 1.08 Å, 1 N at 1.34 Å and 1 C at 1.38 to 1.39 Å (N–C–C 123°)", "C5 and C6": "3 C at 1.40 to 1.48 Å", "C7 and C13": "2 O at 1.26 to 1.27 Å (121 to 126° apart) and 1 C at 1.51 Å", "C12 and C14": "3 H at 1.09 Å and 1 C at 1.51 Å", "O1, O2 and O3": "1 C at 1.26 to 1.27 Å and 1 Zn at 2.02 to 2.15 Å (C–O–Zn 93 to 136°)", "O4": "1 C at 1.26 Å and 1 Zn at 2.30 Å (C–O–Zn 86°)"}, "shortest_distances_of_other_pairs_Å": {"Zn–C": 2.55, "Zn–Zn": 3.87}, "lowest_mixture_of_other_formulas": [{"formula": "NH3·H2O", "space_group": "Pbca", "share_of_atoms": 0.4, "formation_energy_eV_per_atom": -0.675}, {"formula": "C", "share_of_atoms": 0.386}, {"formula": "H2O", "space_group": "R-3", "share_of_atoms": 0.086, "formation_energy_eV_per_atom": -1.067, "structure_is_from": "the Materials Project"}, {"formula": "CH4", "space_group": "I-43m", "share_of_atoms": 0.071, "formation_energy_eV_per_atom": -0.258, "structure_is_from": "the Materials Project"}, {"formula": "ZnO", "space_group": "P6_3mc", "share_of_atoms": 0.057, "formation_energy_eV_per_atom": -1.665, "structure_is_from": "the Materials Project"}], "energy_above_that_mixture_meV_per_atom": 161}, "structure": {"cell": {"a": 7.723, "b": 8.936, "c": 10.418, "alpha": 108.5, "beta": 98.66, "gamma": 99.49}, "sites": [["N", "2i", 0.1524, 0.1764, 0.3315], ["N", "2i", 0.1751, 0.7959, 0.9642], ["H", "2i", 0.0149, 0.3677, 0.0004], ["H", "2i", 0.0386, 0.5904, 0.2193], ["H", "2i", 0.0422, 0.9694, 0.6201], ["H", "2i", 0.0476, 0.7633, 0.3976], ["H", "2i", 0.3195, 0.3379, 0.8556], ["H", "2i", 0.3412, 0.3408, 0.2966], ["H", "2i", 0.3515, 0.5651, 0.5116], ["H", "2i", 0.367, 0.7372, 0.6921], ["H", "2i", 0.37, 0.9382, 0.9099], ["H", "2i", 0.3554, 0.1364, 0.6077], ["H", "2i", 0.3857, 0.4255, 0.0403], ["H", "2i", 0.4678, 0.8366, 0.4804], ["H", "2i", 0.4958, 0.2824, 0.9493], ["H", "2i", 0.4737, 0.6812, 0.3277], ["Zn", "2i", 0.1667, 0.9834, 0.1503], ["C", "2i", 0.0421, 0.2679, 0.5394], ["C", "2i", 0.0448, 0.1507, 0.4155], ["C", "2i", 0.0543, 0.5247, 0.8039], ["C", "2i", 0.066, 0.6491, 0.9267], ["C", "2i", 0.1551, 0.422, 0.5801], ["C", "2i", 0.1619, 0.5508, 0.7126], ["C", "2i", 0.2336, 0.1819, 0.9664], ["C", "2i", 0.2587, 0.3241, 0.3687], ["C", "2i", 0.2632, 0.4486, 0.4896], ["C", "2i", 0.2775, 0.7032, 0.7536], ["C", "2i", 0.2799, 0.8206, 0.8785], ["C", "2i", 0.3659, 0.3154, 0.9503], ["C", "2i", 0.3866, 0.883, 0.2942], ["C", "2i", 0.5022, 0.8126, 0.3789], ["O", "2i", 0.1006, 0.1049, 0.8683], ["O", "2i", 0.2172, 0.8286, 0.2658], ["O", "2i", 0.2677, 0.1582, 0.0798], ["O", "2i", 0.4555, 0.9923, 0.2533]], "relaxed_in": "r²SCAN+rVV10", "before_relaxation": {"source": "a measured one from the Crystallography Open Database", "space_group": "P-1", "cell": {"a": 7.942, "b": 9.106, "c": 10.593, "alpha": 109.3, "beta": 99.72, "gamma": 101.03}, "sites": [["N", "2i", 0.1521, 0.174, 0.3332], ["N", "2i", 0.1729, 0.7938, 0.9616], ["H", "2i", 0.0029, 0.3784, 0.0199], ["H", "2i", 0.0198, 0.5843, 0.2238], ["H", "2i", 0.0299, 0.9575, 0.6139], ["H", "2i", 0.0309, 0.7624, 0.4085], ["H", "2i", 0.3138, 0.3571, 0.8995], ["H", "2i", 0.3326, 0.3465, 0.3201], ["H", "2i", 0.3378, 0.5517, 0.5188], ["H", "2i", 0.3434, 0.7301, 0.698], ["H", "2i", 0.3504, 0.9252, 0.904], ["H", "2i", 0.3767, 0.125, 0.6078], ["H", "2i", 0.4138, 0.4045, 0.0575], ["H", "2i", 0.4634, 0.8196, 0.4545], ["H", "2i", 0.4639, 0.2729, 0.9374], ["H", "2i", 0.4854, 0.7011, 0.312], ["Zn", "2i", 0.1666, 0.9807, 0.1507], ["C", "2i", 0.0449, 0.2638, 0.5372], ["C", "2i", 0.0474, 0.1474, 0.4143], ["C", "2i", 0.0574, 0.5196, 0.7999], ["C", "2i", 0.0681, 0.6437, 0.9215], ["C", "2i", 0.1547, 0.42, 0.5805], ["C", "2i", 0.1619, 0.5486, 0.712], ["C", "2i", 0.23, 0.186, 0.9766], ["C", "2i", 0.2568, 0.324, 0.3757], ["C", "2i", 0.2615, 0.4474, 0.4948], ["C", "2i", 0.2707, 0.7042, 0.7543], ["C", "2i", 0.2734, 0.8205, 0.8773], ["C", "2i", 0.3671, 0.3163, 0.9669], ["C", "2i", 0.3853, 0.8847, 0.2919], ["C", "2i", 0.4991, 0.814, 0.3693], ["O", "2i", 0.0958, 0.115, 0.8779], ["O", "2i", 0.2208, 0.8318, 0.2668], ["O", "2i", 0.2623, 0.1568, 0.0856], ["O", "2i", 0.4507, 0.9921, 0.2525]]}}, "measured": ["Measured at 153 K: a = 7.942 Å, b = 9.106 Å, c = 10.593 Å, α = 109.30°, β = 99.72° and γ = 101.03° (Conerney et al., CrystEngComm, 2003; COD 7216297). The relaxed volume is 4.5% smaller. In the measured cell, the relaxed fractional coordinates put every atom but H within 0.18 Å of its measured place, and every H within 0.46 Å. A measured place of H is often rough, above all where it was found with X-rays, which hardly see H and put it too near the atom that it is bonded to."], "notes_on_the_results": {"notes": ["DFT reaches this structure both by itself and after a learned potential has taken the relaxation's first steps. No distortion of lower symmetry was looked for, except any that an order of spins or orbitals brings, so the crystal may be unstable against one.", "The strongest bonds, judged by their lengths, form chains, and the shortest contact between those is H–O at 2.18 Å. Between atoms other than H it is C–O at 3.16 Å.", "No moments survive from a start with parallel spins.", "The band gap is indirect, from the zone-boundary point k = (0.5, −0.5, 0.5) to Γ. The least direct gap lies at a point near k = (0.04, 0.15, −0.17). Here k is in the reciprocal axes of the conventional cell."]}, "run_times": {"relaxation_and_ground_state": ["The learned potential PET-MAD, first guess at the structure, which DFT may not use (70 atoms): 55 s on 4 vCPUs (AMD EPYC).", "r²SCAN+rVV10 single point, 2 runs (70 atoms, 18 k-points, spin-polarised): 19 to 24 s each on 16 vCPUs (AMD EPYC).", "r²SCAN+rVV10 relaxation, 4 runs (70 atoms): from 16 s (18 k-points, 2 steps) to 48 s (18 k-points, 13 steps) on 16 vCPUs (AMD EPYC), summing to 2.2 min.", "r²SCAN+rVV10 single point with band energies, 3 runs (70 atoms, 18 k-points): from 15 s (bands at 15 k-points) to 38 s (bands at 45 k-points) on 16 vCPUs (AMD EPYC), summing to 88 s.", "Together these used 74 vCPU-minutes."]}}